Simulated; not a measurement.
{"material": "amorphous HfO₂ on InGaSb₂", "family": "amorphous insulators on silicon, germanium and other cubic channels", "design": {"channel": "InGaSb2", "host": "Hf", "guest": null, "share": 0.5, "nitrogen": 0}, "what": "one periodic stack of amorphous HfO₂ and InGaSb₂(001), with two interfaces", "formula": "Ga24Hf54In24O120Sb40", "method": "A stack is periodic, with two abrupt interfaces on InGaSb₂(001), and has no native oxide, interlayer, hydrogen or fixed charge. Both of the channel's faces end in Ga and In. The insulator has just enough extra anions to take the electrons of the faces' cut bonds. The channel is an unstrained, ordered cell of eight atoms, and not a random alloy. The insulator was melted and quenched between the faces by the learned potential PET-MAD, with every mass set to 25 u, under restraints that keep the channel whole, its back bonds free of anions, the anions apart and the film unpolarised. Then r²SCAN relaxed it for up to about eight steps at one k-point, with the channel's inner planes held, and lined up the two sides by the potentials at their atoms. The insulator's edges are medians over 6 cells of the glass alone, which PET-MAD quenched and r²SCAN relaxed. They are from PBE0 with 1/ε∞ of exact exchange, in one snapshot of PET-MAD's zero-point and 300 K vibrations. The channel's edges are HSE06's at r²SCAN's lattice, with the valence edge raised as spin–orbit coupling raises r²SCAN's. The code is our DFT code, but for the channel's lattice and spin–orbit shift and the glass's ε∞, which are VASP's.", "check_against_measurements": {"summary": "This method failed its check, against internal photoemission from one group on 12 channels and photoemission from seven groups on silicon. Between channels, a change in the insulator's conduction edge over the channel's valence edge was 0.68 eV off (root mean square), where 0.5 was allowed and predicting no change gives 0.70. A change of insulator was 0.69 eV off for electrons, against 0.64, and 0.87 for holes, against 0.92. Without silica, both were about twice as far off as predicting no change. Against internal photoemission, the conduction edges of insulators other than silica lay 0.5 eV too low on silicon, on average, and 0.5 eV too high on germanium. Barriers for holes were 0.7 eV too high on average, and Al₂O₃'s and HfO₂'s on silicon 0.9 to 2.3 eV too high. Nine of the alloy channels weren't compared, SiGe among them. The channel's gap, which the barrier for electrons subtracts, is unchecked, as are the density, the permittivity and the bonds.", "properties": {}}, "caveats": ["The potential feels no long-range field, and it sets where the ions near the interface end up, and so the interface's dipole. Melting eight pairs again in r²SCAN moved their mean barriers by up to 0.7 eV, and the standard errors leave that out.", "A stack has a gap if r²SCAN gives it over 0.3 eV at its one k-point. The others are averaged in, and the mean is unsound if they are the majority.", "By our own rule, a cell is partly crystallised if its cations' strongest Bragg peak is over half a perfect crystal's. Glassy ones have 0.15 to 0.4 of it, and some lie between.", "The hybrid's gaps of these glasses can miss those of real films by about 2 eV either way. Silica's is 9.9 eV against a measured 8.9 (Afanas'ev and Stesmans, 2000)."], "caution": "Some of these results are doubtful; see the notes after them.", "this_stack": {"electron_barrier_ev": 2.886, "hole_barrier_ev": 3.224, "r2scan_gap_at_one_k_point_ev": 1.046}, "mean_of_all_stacks": {"electron_barrier_ev": 2.928, "hole_barrier_ev": 3.184, "percent_with_a_gap": 100.0}, "partly_crystallised": false, "strongest_bragg_peak_of_the_cations": 0.212, "mean_atom_of_the_channel_faces": {"bonds_to_insulator_anions": 2.125, "bonds_to_insulator_cations": 0.0, "bonds_along_the_face": 0.0, "share_with_under_four_bonds": 0.125}, "largest_force_left_ev_angstrom": 0.375, "quench_ps": 13.8, "structure_from_learned_potential": {"lattice_angstrom": [[12.697, 0.0, 0.0], [0.0, 12.697, 0.0], [0.0, 0.0, 32.254]], "sites_fractional": [["Ga", 0.9778, 0.9323, 0.4987], ["In", 0.2849, 0.293, 0.5002], ["Ga", 0.9737, 0.4972, 0.4813], ["In", 0.2795, 0.7796, 0.4993], ["Ga", 0.4831, 0.0042, 0.4877], ["In", 0.7956, 0.2554, 0.4976], ["Ga", 0.4844, 0.4918, 0.4861], ["In", 0.7539, 0.7592, 0.4893], ["Sb", 0.1204, 0.3768, 0.4449], ["Sb", 0.3761, 0.1433, 0.4441], ["Sb", 0.1211, 0.8637, 0.4462], ["Sb", 0.3848, 0.6382, 0.4436], ["Sb", 0.6225, 0.3629, 0.4481], ["Sb", 0.9032, 0.1131, 0.4472], ["Sb", 0.6194, 0.8887, 0.443], ["Sb", 0.869, 0.63, 0.4348], ["Ga", 0.0054, 0.249, 0.3958], ["In", 0.2489, 0.0036, 0.3957], ["Ga", 0.0006, 0.7499, 0.3926], ["In", 0.2501, 0.5033, 0.3953], ["Ga", 0.504, 0.2543, 0.3944], ["In", 0.7589, 0.0114, 0.3948], ["Ga", 0.5054, 0.7564, 0.3943], ["In", 0.7381, 0.4891, 0.393], ["Sb", 0.1164, 0.125, 0.3445], ["Sb", 0.3836, 0.375, 0.3445], ["Sb", 0.1164, 0.625, 0.3445], ["Sb", 0.3836, 0.875, 0.3445], ["Sb", 0.6164, 0.125, 0.3445], ["Sb", 0.8836, 0.375, 0.3445], ["Sb", 0.6164, 0.625, 0.3445], ["Sb", 0.8836, 0.875, 0.3445], ["Ga", 0.0, 0.0, 0.2952], ["In", 0.25, 0.25, 0.2952], ["Ga", 0.0, 0.5, 0.2952], ["In", 0.25, 0.75, 0.2952], ["Ga", 0.5, 0.0, 0.2952], ["In", 0.75, 0.25, 0.2952], ["Ga", 0.5, 0.5, 0.2952], ["In", 0.75, 0.75, 0.2952], ["Sb", 0.1164, 0.375, 0.246], ["Sb", 0.3836, 0.125, 0.246], ["Sb", 0.1164, 0.875, 0.246], ["Sb", 0.3836, 0.625, 0.246], ["Sb", 0.6164, 0.375, 0.246], ["Sb", 0.8836, 0.125, 0.246], ["Sb", 0.6164, 0.875, 0.246], ["Sb", 0.8836, 0.625, 0.246], ["Ga", 0.0, 0.25, 0.1968], ["In", 0.25, 0.0, 0.1968], ["Ga", 0.0, 0.75, 0.1968], ["In", 0.25, 0.5, 0.1968], ["Ga", 0.5, 0.25, 0.1968], ["In", 0.75, 0.0, 0.1968], ["Ga", 0.5, 0.75, 0.1968], ["In", 0.75, 0.5, 0.1968], ["Sb", 0.1164, 0.125, 0.1476], ["Sb", 0.3836, 0.375, 0.1476], ["Sb", 0.1164, 0.625, 0.1476], ["Sb", 0.3836, 0.875, 0.1476], ["Sb", 0.6164, 0.125, 0.1476], ["Sb", 0.8836, 0.375, 0.1476], ["Sb", 0.6164, 0.625, 0.1476], ["Sb", 0.8836, 0.875, 0.1476], ["Ga", 0.9985, 0.9968, 0.0978], ["In", 0.2623, 0.2381, 0.0982], ["Ga", 0.0039, 0.4958, 0.102], ["In", 0.2477, 0.7536, 0.0982], ["Ga", 0.5012, 0.9991, 0.0973], ["In", 0.7476, 0.2559, 0.0968], ["Ga", 0.5076, 0.4925, 0.0968], ["In", 0.755, 0.7459, 0.0982], ["Sb", 0.1299, 0.3797, 0.0585], ["Sb", 0.3823, 0.109, 0.0439], ["Sb", 0.1006, 0.8592, 0.0488], ["Sb", 0.3814, 0.6179, 0.0524], ["Sb", 0.6271, 0.3754, 0.039], ["Sb", 0.8798, 0.1244, 0.05], ["Sb", 0.6333, 0.8841, 0.0496], ["Sb", 0.891, 0.6125, 0.0519], ["Ga", 0.028, 0.2372, 0.0147], ["In", 0.1987, 0.0071, 0.9986], ["Ga", 0.0241, 0.6908, 0.9968], ["In", 0.2381, 0.5095, 0.001], ["Ga", 0.5298, 0.2126, 0.9985], ["In", 0.7603, 0.0049, 0.9916], ["Ga", 0.5066, 0.7493, 0.0157], ["In", 0.78, 0.5046, 0.9904], ["O", 0.1499, 0.1654, 0.9926], ["Hf", 0.9015, 0.5269, 0.8147], ["O", 0.6805, 0.7033, 0.5439], ["O", 0.698, 0.5388, 0.8874], ["Hf", 0.8143, 0.1382, 0.8912], ["O", 0.2896, 0.6941, 0.9187], ["Hf", 0.5028, 0.9026, 0.6543], ["O", 0.6919, 0.1461, 0.5218], ["O", 0.2605, 0.102, 0.7659], ["O", 0.1601, 0.1353, 0.9049], ["O", 0.1537, 0.792, 0.7836], ["Hf", 0.8748, 0.9514, 0.5914], ["O", 0.3749, 0.4874, 0.6796], ["Hf", 0.7813, 0.951, 0.695], ["O", 0.5139, 0.1882, 0.7606], ["O", 0.3092, 0.475, 0.8814], ["Hf", 0.3948, 0.9272, 0.5716], ["Hf", 0.4566, 0.8015, 0.7465], ["O", 0.1778, 0.4068, 0.8003], ["O", 0.5158, 0.732, 0.9619], ["O", 0.4367, 0.3205, 0.6313], ["O", 0.3715, 0.2353, 0.82], ["Hf", 0.7967, 0.7827, 0.7674], ["Hf", 0.9286, 0.9894, 0.7836], ["Hf", 0.2418, 0.8339, 0.9059], ["O", 0.8079, 0.0967, 0.6064], ["O", 0.5513, 0.4783, 0.6188], ["O", 0.3489, 0.8782, 0.6315], ["Hf", 0.8599, 0.383, 0.6973], ["Hf", 0.3562, 0.5359, 0.7469], ["Hf", 0.3357, 0.3121, 0.6805], ["Hf", 0.0537, 0.7313, 0.8288], ["O", 0.1286, 0.609, 0.9797], ["Hf", 0.6582, 0.5619, 0.5761], ["Hf", 0.8459, 0.2722, 0.7969], ["O", 0.5111, 0.4938, 0.937], ["O", 0.9357, 0.3952, 0.7738], ["O", 0.6671, 0.9003, 0.6485], ["O", 0.6278, 0.661, 0.6247], ["Hf", 0.6526, 0.2076, 0.7311], ["O", 0.8429, 0.7926, 0.5976], ["O", 0.9958, 0.3811, 0.6033], ["O", 0.8272, 0.582, 0.5831], ["Hf", 0.5308, 0.1869, 0.8253], ["Hf", 0.1658, 0.7269, 0.7222], ["O", 0.1962, 0.3867, 0.6626], ["O", 0.7893, 0.4051, 0.8282], ["O", 0.8179, 0.0217, 0.8411], ["O", 0.0879, 0.8185, 0.8775], ["Hf", 0.585, 0.6308, 0.9258], ["O", 0.0285, 0.5815, 0.7846], ["O", 0.6838, 0.2338, 0.7987], ["O", 0.734, 0.0218, 0.9236], ["O", 0.0215, 0.7806, 0.7121], ["O", 0.9536, 0.0555, 0.9055], ["O", 0.3746, 0.1688, 0.6994], ["O", 0.1232, 0.0812, 0.6801], ["O", 0.3393, 0.7002, 0.7356], ["Hf", 0.2518, 0.5346, 0.6467], ["Hf", 0.1841, 0.2694, 0.9443], ["Hf", 0.1999, 0.9511, 0.789], ["O", 0.8619, 0.4141, 0.5023], ["Hf", 0.6584, 0.568, 0.7479], ["O", 0.1408, 0.9169, 0.9471], ["Hf", 0.1706, 0.0802, 0.6205], ["O", 0.4814, 0.0376, 0.8059], ["O", 0.5253, 0.8443, 0.5912], ["O", 0.7871, 0.9443, 0.7605], ["O", 0.6529, 0.1652, 0.8751], ["O", 0.2739, 0.9989, 0.8425], ["O", 0.9173, 0.652, 0.8557], ["O", 0.9552, 0.7328, 0.9486], ["Hf", 0.4257, 0.927, 0.8515], ["O", 0.4957, 0.6496, 0.8717], ["O", 0.7479, 0.489, 0.7094], ["Hf", 0.0486, 0.1256, 0.8601], ["Hf", 0.1579, 0.4616, 0.8568], ["Hf", 0.9425, 0.6949, 0.5641], ["Hf", 0.4949, 0.6068, 0.6581], ["O", 0.4953, 0.7546, 0.6834], ["O", 0.1126, 0.3584, 0.9017], ["O", 0.2643, 0.2162, 0.6292], ["O", 0.7944, 0.3291, 0.6431], ["O", 0.0577, 0.1779, 0.6054], ["O", 0.9805, 0.989, 0.55], ["Hf", 0.2025, 0.801, 0.6209], ["O", 0.9215, 0.2268, 0.8541], ["O", 0.989, 0.4536, 0.8595], ["O", 0.1123, 0.932, 0.6242], ["O", 0.8547, 0.8363, 0.8974], ["O", 0.4928, 0.8083, 0.8114], ["O", 0.9529, 0.2409, 0.6789], ["Hf", 0.5722, 0.0884, 0.9175], ["O", 0.6042, 0.5378, 0.8062], ["O", 0.1982, 0.5543, 0.7275], ["O", 0.4096, 0.2775, 0.5542], ["O", 0.2596, 0.4522, 0.5918], ["O", 0.9089, 0.9381, 0.6517], ["Hf", 0.2941, 0.148, 0.8651], ["O", 0.6865, 0.0781, 0.7035], ["Hf", 0.9821, 0.8996, 0.9296], ["O", 0.7261, 0.9373, 0.5648], ["O", 0.5241, 0.3422, 0.8638], ["O", 0.3135, 0.2581, 0.9073], ["O", 0.5747, 0.945, 0.8823], ["O", 0.1775, 0.2842, 0.5465], ["O", 0.9872, 0.5528, 0.5357], ["O", 0.1982, 0.855, 0.6896], ["O", 0.3323, 0.3675, 0.7424], ["O", 0.0209, 0.309, 0.9643], ["Hf", 0.0805, 0.4527, 0.7472], ["O", 0.274, 0.8126, 0.5634], ["O", 0.6154, 0.7198, 0.7603], ["O", 0.2922, 0.3841, 0.9641], ["O", 0.8847, 0.508, 0.9369], ["O", 0.5287, 0.5209, 0.5412], ["O", 0.3665, 0.9269, 0.9107], ["O", 0.3669, 0.5709, 0.8044], ["O", 0.8255, 0.2745, 0.9219], ["O", 0.9362, 0.8242, 0.7959], ["O", 0.4885, 0.9452, 0.7151], ["Hf", 0.4155, 0.1747, 0.6012], ["Hf", 0.8807, 0.4366, 0.5642], ["Hf", 0.0294, 0.1583, 0.7206], ["O", 0.6095, 0.0953, 0.9799], ["O", 0.5027, 0.2453, 0.9433], ["Hf", 0.9028, 0.2238, 0.6153], ["O", 0.0733, 0.7336, 0.5896], ["O", 0.1667, 0.2063, 0.8302], ["Hf", 0.6785, 0.8014, 0.5966], ["O", 0.7264, 0.6398, 0.9586], ["O", 0.3007, 0.0594, 0.5819], ["O", 0.3622, 0.4394, 0.5124], ["O", 0.4496, 0.1081, 0.8768], ["Hf", 0.2472, 0.2641, 0.7796], ["O", 0.9083, 0.8004, 0.5163], ["O", 0.5149, 0.5577, 0.7219], ["O", 0.792, 0.6201, 0.7821], ["O", 0.0791, 0.9853, 0.7497], ["O", 0.716, 0.4157, 0.5774], ["O", 0.6074, 0.3081, 0.6888], ["O", 0.9908, 0.4646, 0.6982], ["Hf", 0.6016, 0.7042, 0.8285], ["O", 0.5898, 0.2098, 0.6008], ["Hf", 0.0463, 0.9236, 0.6885], ["O", 0.0587, 0.9983, 0.8267], ["Hf", 0.6506, 0.0811, 0.5704], ["Hf", 0.6322, 0.3393, 0.6298], ["O", 0.3893, 0.9028, 0.5078], ["O", 0.3148, 0.7972, 0.8497], ["O", 0.4858, 0.0385, 0.6219], ["O", 0.9516, 0.1544, 0.7798], ["O", 0.906, 0.9357, 0.9786], ["Hf", 0.7306, 0.9051, 0.8708], ["O", 0.1829, 0.6709, 0.6585], ["O", 0.8006, 0.2722, 0.7361], ["O", 0.1645, 0.618, 0.8502], ["Hf", 0.6465, 0.4357, 0.8501], ["Hf", 0.8363, 0.6734, 0.9117], ["Hf", 0.4127, 0.4296, 0.5737], ["O", 0.5062, 0.0423, 0.5439], ["O", 0.6813, 0.7372, 0.8867], ["Hf", 0.4214, 0.3773, 0.9167], ["Hf", 0.3343, 0.637, 0.8622], ["O", 0.9221, 0.028, 0.7168], ["O", 0.1197, 0.2836, 0.7394], ["O", 0.376, 0.6128, 0.619], ["O", 0.7815, 0.7962, 0.7081], ["O", 0.3432, 0.9115, 0.7654], ["Hf", 0.9447, 0.375, 0.9146], ["Hf", 0.4106, 0.0654, 0.7466], ["O", 0.8624, 0.2718, 0.5598], ["O", 0.71, 0.8216, 0.8188], ["Hf", 0.1463, 0.3271, 0.6015]]}, "structure_after_r2scan": {"lattice_angstrom": [[12.697, 0.0, 0.0], [0.0, 12.697, 0.0], [0.0, 0.0, 32.254]], "sites_fractional": [["Ga", 0.9776, 0.9239, 0.4997], ["In", 0.2828, 0.293, 0.4992], ["Ga", 0.9685, 0.4955, 0.4813], ["In", 0.2777, 0.7803, 0.4979], ["Ga", 0.4796, 0.0064, 0.4891], ["In", 0.7904, 0.252, 0.4936], ["Ga", 0.4826, 0.4945, 0.4807], ["In", 0.7491, 0.7598, 0.4898], ["Sb", 0.117, 0.3766, 0.4458], ["Sb", 0.3773, 0.1448, 0.4442], ["Sb", 0.1175, 0.8599, 0.4457], ["Sb", 0.3842, 0.6438, 0.4412], ["Sb", 0.6192, 0.3608, 0.4468], ["Sb", 0.9084, 0.1119, 0.4467], ["Sb", 0.6178, 0.8923, 0.4443], ["Sb", 0.8663, 0.6307, 0.4355], ["Ga", 0.0051, 0.2498, 0.3949], ["In", 0.2473, 0.0033, 0.3967], ["Ga", 0.998, 0.7479, 0.3918], ["In", 0.2479, 0.5027, 0.3956], ["Ga", 0.5031, 0.2529, 0.3929], ["In", 0.7602, 0.0127, 0.3953], ["Ga", 0.5086, 0.7603, 0.3934], ["In", 0.7377, 0.4885, 0.393], ["Sb", 0.1164, 0.125, 0.3445], ["Sb", 0.3836, 0.375, 0.3445], ["Sb", 0.1164, 0.625, 0.3445], ["Sb", 0.3836, 0.875, 0.3445], ["Sb", 0.6164, 0.125, 0.3445], ["Sb", 0.8836, 0.375, 0.3445], ["Sb", 0.6164, 0.625, 0.3445], ["Sb", 0.8836, 0.875, 0.3445], ["Ga", 0.0, 0.0, 0.2952], ["In", 0.25, 0.25, 0.2952], ["Ga", 0.0, 0.5, 0.2952], ["In", 0.25, 0.75, 0.2952], ["Ga", 0.5, 0.0, 0.2952], ["In", 0.75, 0.25, 0.2952], ["Ga", 0.5, 0.5, 0.2952], ["In", 0.75, 0.75, 0.2952], ["Sb", 0.1164, 0.375, 0.246], ["Sb", 0.3836, 0.125, 0.246], ["Sb", 0.1164, 0.875, 0.246], ["Sb", 0.3836, 0.625, 0.246], ["Sb", 0.6164, 0.375, 0.246], ["Sb", 0.8836, 0.125, 0.246], ["Sb", 0.6164, 0.875, 0.246], ["Sb", 0.8836, 0.625, 0.246], ["Ga", 0.0, 0.25, 0.1968], ["In", 0.25, 0.0, 0.1968], ["Ga", 0.0, 0.75, 0.1968], ["In", 0.25, 0.5, 0.1968], ["Ga", 0.5, 0.25, 0.1968], ["In", 0.75, 0.0, 0.1968], ["Ga", 0.5, 0.75, 0.1968], ["In", 0.75, 0.5, 0.1968], ["Sb", 0.1164, 0.125, 0.1476], ["Sb", 0.3836, 0.375, 0.1476], ["Sb", 0.1164, 0.625, 0.1476], ["Sb", 0.3836, 0.875, 0.1476], ["Sb", 0.6164, 0.125, 0.1476], ["Sb", 0.8836, 0.375, 0.1476], ["Sb", 0.6164, 0.625, 0.1476], ["Sb", 0.8836, 0.875, 0.1476], ["Ga", 0.9974, 0.9973, 0.0974], ["In", 0.2615, 0.2388, 0.0977], ["Ga", 0.0028, 0.4959, 0.1015], ["In", 0.248, 0.7527, 0.0978], ["Ga", 0.4989, 0.0001, 0.0968], ["In", 0.7483, 0.2549, 0.0962], ["Ga", 0.5067, 0.4928, 0.0964], ["In", 0.754, 0.7459, 0.0975], ["Sb", 0.1292, 0.3803, 0.057], ["Sb", 0.3777, 0.1072, 0.0422], ["Sb", 0.0968, 0.8558, 0.0483], ["Sb", 0.3787, 0.6149, 0.0507], ["Sb", 0.6236, 0.372, 0.0382], ["Sb", 0.8799, 0.1239, 0.0483], ["Sb", 0.6306, 0.8839, 0.0486], ["Sb", 0.8856, 0.6079, 0.0504], ["Ga", 0.0264, 0.24, 0.0128], ["In", 0.194, 0.0051, 0.998], ["Ga", 0.0209, 0.6885, 0.9971], ["In", 0.236, 0.5083, 0.9981], ["Ga", 0.5261, 0.2112, 0.9971], ["In", 0.7552, 0.0052, 0.9913], ["Ga", 0.5047, 0.7478, 0.0145], ["In", 0.7759, 0.4958, 0.9881], ["O", 0.1427, 0.162, 0.9894], ["Hf", 0.8889, 0.5237, 0.8183], ["O", 0.6743, 0.7026, 0.5435], ["O", 0.6561, 0.5455, 0.8697], ["Hf", 0.8103, 0.1307, 0.892], ["O", 0.2794, 0.6863, 0.9171], ["Hf", 0.4922, 0.9017, 0.6552], ["O", 0.6878, 0.1345, 0.5146], ["O", 0.2462, 0.0808, 0.7699], ["O", 0.1582, 0.1268, 0.9018], ["O", 0.1447, 0.7803, 0.7823], ["Hf", 0.8689, 0.9445, 0.5917], ["O", 0.358, 0.4899, 0.675], ["Hf", 0.7739, 0.9412, 0.6959], ["O", 0.5185, 0.169, 0.7582], ["O", 0.3026, 0.4685, 0.8785], ["Hf", 0.3842, 0.9275, 0.5718], ["Hf", 0.4486, 0.7947, 0.7483], ["O", 0.1698, 0.3989, 0.7977], ["O", 0.5127, 0.7267, 0.961], ["O", 0.4464, 0.2958, 0.6417], ["O", 0.368, 0.2236, 0.8131], ["Hf", 0.7919, 0.7754, 0.7686], ["Hf", 0.9219, 0.9836, 0.7849], ["Hf", 0.2357, 0.828, 0.9048], ["O", 0.803, 0.092, 0.6026], ["O", 0.5372, 0.4711, 0.6137], ["O", 0.3377, 0.8758, 0.6305], ["Hf", 0.8406, 0.3738, 0.6924], ["Hf", 0.3455, 0.5362, 0.7451], ["Hf", 0.3243, 0.314, 0.6804], ["Hf", 0.048, 0.7209, 0.8281], ["O", 0.1208, 0.604, 0.9782], ["Hf", 0.6493, 0.5591, 0.5734], ["Hf", 0.8429, 0.2729, 0.7992], ["O", 0.5025, 0.4887, 0.9358], ["O", 0.9316, 0.3918, 0.7803], ["O", 0.6569, 0.8935, 0.65], ["O", 0.6155, 0.6553, 0.6226], ["Hf", 0.6539, 0.2035, 0.73], ["O", 0.8328, 0.7867, 0.5979], ["O", 0.9915, 0.3696, 0.5972], ["O", 0.8151, 0.5744, 0.5822], ["Hf", 0.5245, 0.1819, 0.824], ["Hf", 0.158, 0.7217, 0.7215], ["O", 0.186, 0.3856, 0.6578], ["O", 0.7916, 0.3974, 0.8372], ["O", 0.8116, 0.017, 0.84], ["O", 0.0819, 0.812, 0.8758], ["Hf", 0.5739, 0.6243, 0.9232], ["O", 0.0093, 0.5801, 0.7843], ["O", 0.6703, 0.2574, 0.7991], ["O", 0.7279, 0.0165, 0.923], ["O", 0.013, 0.7738, 0.7099], ["O", 0.951, 0.0533, 0.9039], ["O", 0.3328, 0.1872, 0.7173], ["O", 0.1109, 0.0798, 0.6815], ["O", 0.3296, 0.6983, 0.734], ["Hf", 0.2385, 0.5301, 0.6397], ["Hf", 0.1777, 0.263, 0.9406], ["Hf", 0.1894, 0.9396, 0.7926], ["O", 0.8555, 0.4114, 0.5], ["Hf", 0.6462, 0.5645, 0.743], ["O", 0.137, 0.9138, 0.9464], ["Hf", 0.1672, 0.0763, 0.6226], ["O", 0.4718, 0.0294, 0.8069], ["O", 0.5175, 0.8491, 0.5915], ["O", 0.7804, 0.9354, 0.7608], ["O", 0.6492, 0.1597, 0.8729], ["O", 0.2681, 0.9888, 0.8458], ["O", 0.9081, 0.6507, 0.8571], ["O", 0.9502, 0.7327, 0.9495], ["Hf", 0.4201, 0.9126, 0.8507], ["O", 0.4837, 0.6576, 0.8711], ["O", 0.7452, 0.4918, 0.7065], ["Hf", 0.0459, 0.1285, 0.8582], ["Hf", 0.152, 0.4501, 0.8543], ["Hf", 0.9324, 0.6883, 0.5646], ["Hf", 0.4816, 0.6045, 0.6543], ["O", 0.4791, 0.7495, 0.6798], ["O", 0.1012, 0.3336, 0.8943], ["O", 0.2624, 0.2118, 0.631], ["O", 0.7937, 0.3358, 0.6335], ["O", 0.0545, 0.1702, 0.6047], ["O", 0.974, 0.9823, 0.5503], ["Hf", 0.192, 0.8011, 0.6202], ["O", 0.916, 0.2287, 0.8561], ["O", 0.9877, 0.4593, 0.8609], ["O", 0.1023, 0.9316, 0.6239], ["O", 0.8503, 0.8374, 0.8973], ["O", 0.489, 0.7974, 0.8119], ["O", 0.9353, 0.2305, 0.675], ["Hf", 0.5658, 0.0851, 0.9158], ["O", 0.5881, 0.4972, 0.7927], ["O", 0.1826, 0.5535, 0.7291], ["O", 0.4071, 0.2968, 0.5587], ["O", 0.2413, 0.449, 0.5848], ["O", 0.8987, 0.9329, 0.6523], ["Hf", 0.2895, 0.143, 0.861], ["O", 0.6873, 0.0742, 0.703], ["Hf", 0.9786, 0.9012, 0.9287], ["O", 0.7201, 0.9311, 0.564], ["O", 0.5107, 0.3318, 0.8609], ["O", 0.3071, 0.2535, 0.9034], ["O", 0.5693, 0.9429, 0.8808], ["O", 0.1801, 0.2639, 0.5454], ["O", 0.9772, 0.5477, 0.5361], ["O", 0.189, 0.8525, 0.6887], ["O", 0.3198, 0.3763, 0.7406], ["O", 0.02, 0.3125, 0.9622], ["Hf", 0.0668, 0.4485, 0.7486], ["O", 0.2639, 0.8131, 0.5619], ["O", 0.5996, 0.7112, 0.7595], ["O", 0.2828, 0.3807, 0.9603], ["O", 0.8725, 0.4962, 0.9335], ["O", 0.5225, 0.532, 0.5354], ["O", 0.3676, 0.9102, 0.91], ["O", 0.3654, 0.571, 0.8021], ["O", 0.8209, 0.2613, 0.9252], ["O", 0.9298, 0.8172, 0.7964], ["O", 0.4755, 0.9396, 0.7165], ["Hf", 0.4132, 0.1749, 0.6002], ["Hf", 0.8678, 0.4286, 0.5626], ["Hf", 0.0109, 0.1565, 0.7194], ["O", 0.6043, 0.0942, 0.9781], ["O", 0.4954, 0.243, 0.9422], ["Hf", 0.899, 0.2189, 0.6112], ["O", 0.0626, 0.73, 0.5898], ["O", 0.1636, 0.2006, 0.8259], ["Hf", 0.6684, 0.799, 0.5971], ["O", 0.7184, 0.6238, 0.953], ["O", 0.2938, 0.0595, 0.5813], ["O", 0.3562, 0.4454, 0.5065], ["O", 0.4443, 0.1085, 0.8758], ["Hf", 0.2432, 0.2513, 0.772], ["O", 0.9041, 0.7943, 0.5168], ["O", 0.5053, 0.5529, 0.7148], ["O", 0.7669, 0.6148, 0.7881], ["O", 0.0692, 0.9701, 0.7512], ["O", 0.6994, 0.4099, 0.5714], ["O", 0.6326, 0.3052, 0.6856], ["O", 0.9743, 0.4459, 0.6996], ["Hf", 0.6039, 0.6871, 0.8292], ["O", 0.588, 0.2025, 0.5968], ["Hf", 0.0383, 0.9189, 0.6897], ["O", 0.0527, 0.9956, 0.8277], ["Hf", 0.6532, 0.0794, 0.5657], ["Hf", 0.6217, 0.3345, 0.6249], ["O", 0.384, 0.9052, 0.5079], ["O", 0.3005, 0.7896, 0.8475], ["O", 0.4674, 0.0424, 0.6284], ["O", 0.9443, 0.1496, 0.7818], ["O", 0.9019, 0.9382, 0.9772], ["Hf", 0.7222, 0.899, 0.8697], ["O", 0.1847, 0.6687, 0.6566], ["O", 0.803, 0.2673, 0.7375], ["O", 0.1584, 0.6078, 0.8467], ["Hf", 0.6339, 0.4142, 0.84], ["Hf", 0.834, 0.6784, 0.9124], ["Hf", 0.3996, 0.4533, 0.5673], ["O", 0.4988, 0.0455, 0.5463], ["O", 0.6784, 0.7366, 0.8872], ["Hf", 0.4139, 0.3713, 0.9148], ["Hf", 0.3258, 0.6311, 0.8606], ["O", 0.9134, 0.0221, 0.7179], ["O", 0.1064, 0.278, 0.7373], ["O", 0.369, 0.5949, 0.6088], ["O", 0.7722, 0.7855, 0.7091], ["O", 0.337, 0.9012, 0.7697], ["Hf", 0.9367, 0.3637, 0.9114], ["Hf", 0.3988, 0.0549, 0.7513], ["O", 0.8511, 0.2643, 0.5556], ["O", 0.7003, 0.8143, 0.818], ["Hf", 0.1419, 0.3182, 0.5982]]}, "definitions": "The barrier for holes is the channel's valence edge less the insulator's, and that for electrons is the insulator's conduction edge less the channel's. By our own rule, the glass's valence edge passes over one filled level for every 20 anions, which in oxides usually puts it 0.2 to 0.7 eV under the highest, and with nitrogen can put it further. Its conduction edge passes over up to as many empty levels that are spread over fewer than ten atoms.", "notes_on_the_results": {"caveats": ["The channel has next to no gap in this calculation, and any that the real one has would lower the barrier for electrons."]}, "run_times": ["r²SCAN and HSE06 on the channel's crystal in our DFT code (8 atoms): 296 s on 16 vCPUs (Intel Xeon).", "melt, quench and vibrations of the glass with PET-MAD, 6 runs (99 atoms): 858 to 1,550 s each on 4 vCPUs (AMD EPYC, Intel Xeon).", "r²SCAN relaxation of the glass in our DFT code, 6 runs (99 atoms): 121 to 575 s each on 16 vCPUs (AMD EPYC, Intel Xeon).", "levels of the glass in our DFT code, once with HSE06 and twice with dielectric-dependent PBE0, 6 runs (99 atoms): 457 to 883 s each on 16 vCPUs (AMD EPYC, Intel Xeon).", "melt and quench of the insulator on the channel with PET-MAD, 10 runs (262 atoms): 839 to 2,691 s each on 16 vCPUs (AMD EPYC, Intel Xeon).", "r²SCAN relaxation of the stack in our DFT code, 10 runs (262 atoms): 435 to 2,194 s each on 16 vCPUs (AMD EPYC, Intel Xeon)."]}